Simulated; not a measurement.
{"formula": "Y6AlTe2", "space_group": "P-62m", "property": "magnetic ground state among collinear orders", "method": {"name": "r²SCAN+rVV10", "program": "dft", "known_error": "On metals with no moment on V to Ni or in an f shell in our tests, it told rightly whether a magnet has a net moment or is an antiferromagnet in 4 of 7, gave moments to 7 of 18 that have no magnetic order, and made weak magnets' moments several times too large. Its competing phases and elements may have used any of our builds. Put on one zero, their energies agreed within 0.13 meV per atom in nine of ten, but about one magnetic run in fifty ended in another state."}, "notes": ["The moments are spins alone, and a site's is that within a sphere whose radius is about 0.4 of its atom's shortest bond.", "A label such as Y1 counts that element's sites, in the structure's order.", "The values with spin–orbit coupling rest on a further run, with no atom moved and the spins started along c. All the others leave it out."], "caution": "Some of these results are doubtful; see the notes after them.", "values": {"magnetic_order": "ferromagnetic", "kind_of_order_is_decided_in_this_method": false, "net_moment_μB_per_formula_unit": 2.73, "magnetisation_T": 0.13, "site_moments_μB": {"Y1": 0.21, "Y2": 0.18, "Al": -0.04}, "spin_polarisation_at_fermi_level_percent": -32, "with_spin_orbit": {"sizes_of_spin_moments_μB": {"Y": 0.22}, "net_spin_moment_μB_per_formula_unit": 3.07}, "without_it_on_the_same_k_points": {"sizes_of_spin_moments_μB": {"Y": 0.22}, "net_spin_moment_μB_per_formula_unit": 3.07}, "list_of_orders": [{"order": "parallel spins", "energy_meV_per_magnetic_atom": 0}, {"order": "spins opposed in 2/9 of the Y1–Y2 pairs at 3.59 Å, 2/3 of the Y1–Y1 pairs at 4.34 Å, 2/3 of the Y1–Y2 pairs at 6.05 Å and 2/3 of the Y1–Y1 pairs at 6.08 Å (0.2 μB on only 2/3 of the Y)", "energy_meV_per_magnetic_atom": 2.3}, {"order": "spins opposed in 1/3 of the Y1–Y2 pairs at 3.59 Å, 2/3 of the Y1–Y1 pairs at 4.34 Å, none of the Y1–Y2 pairs at 6.05 Å and 2/3 of the Y1–Y1 pairs at 6.08 Å (0.2 μB on only half of the Y)", "energy_meV_per_magnetic_atom": 3.9}]}, "structure": {"cell": {"a": 8.224, "c": 4.265}, "sites": [["Y", "3f", 0.4027, 0, 0], ["Y", "3g", 0.7528, 0, 0.5], ["Al", "1a", 0, 0, 0], ["Te", "2d", "1/3", "2/3", 0.5]], "relaxed_in": "r²SCAN+rVV10", "starting_structure": "a calculated one from the Alexandria database"}, "ground_state": {"method": "r²SCAN+rVV10", "program": "dft", "energy_above_hull_meV_per_atom": 37}, "notes_on_the_results": {"notes": ["By their coarse meshes of k-points, the list's energies can be several meV off.", "The polarisation is averaged over about 0.1 eV, and is negative since it favours the minority spin.", "Another structure of this formula, one built by analogy with a form of Lu₆CuTe₂, in space group Pnma, lies 37 meV per atom below the crystal.", "The magnetic order is undecided, since the lowest states are too close to rank with confidence. One of them has opposed spins and no net moment, and the values are for another. DFT often gives a metal weak moments that the real one lacks, so this one's may not be real.", "This is the lowest state found from 13 collinear starts. The list's distances and energies, per Y, are from rougher runs with fewer k-points, on the structure relaxed from parallel spins. With the two compared states relaxed and with the full k-points, the best other state lies 1.8 meV per Y higher. The list leaves out further states, from +6.6 up."]}}